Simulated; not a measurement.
{"formula": "K2Fe(SO4)F3", "space_group": "Pbcn", "property": "altermagnetism and spin splitting", "method": {"name": "r²SCAN+U (U = 2.5 eV on Fe)", "program": "dft", "known_error": "Its classing of a given order agreed with a second analysis for all 137 antiferromagnets in our tests, and r²SCAN overstated the largest splitting by 40% in the one metal that we set against photoemission (Yang et al., arXiv:2405.12575)."}, "notes": ["These values belong to the calculated collinear order, which may well not be the real one, and another order would have others.", "The remaining notes are on the crystal's structure and ground state.", "In our tests on oxides, the gap in r²SCAN with a U missed measured ones by 0.5 eV on average, and was about as often too wide as too narrow.", "r²SCAN+U can choose the wrong magnetic order, or give one to a crystal that really has none."], "caution": "Some of these results are doubtful; see the notes after them.", "structure": {"cell": {"a": 10.955, "b": 8.412, "c": 7.167}, "sites": [["K", "8d", 0.1967, 0.3284, 0.1877], ["Fe", "4a", 0, 0, 0], ["S", "4c", 0, 0.6854, 0.25], ["O", "8d", 0.0582, 0.2081, 0.6054], ["O", "8d", 0.0967, 0.4086, 0.8352], ["F", "4c", 0, 0.1027, 0.25], ["F", "8d", 0.1661, 0.0596, 0.9751]], "relaxed_in": "r²SCAN+U (U = 2.5 eV on Fe)", "starting_structure": "a calculated one from the Materials Cloud three-dimensional crystals database, as copied in the data set Massive Atomic Diversity"}, "values": {"is_altermagnet": true, "largest_spin_moment_within_a_sphere_μB": 4.01, "wave_type": "d", "mean_splitting_in_the_top_1_eV_of_filled_states_eV": 0.001, "mean_splitting_in_the_bottom_1_eV_of_empty_states_eV": 0.0, "largest_splitting_in_those_filled_states_eV": 0.012, "is_clearly_below_other_sorts_of_order": false, "best_other_order_less_best_altermagnet_meV_per_magnetic_atom": 0.0}, "ground_state": {"method": "r²SCAN+U", "program": "dft", "energy_above_hull_meV_per_atom": 0, "magnetic_order": "antiferromagnetic"}, "notes_on_the_results": {"notes": ["In the calculated order, spins are opposed in all of the Fe–Fe pairs at 3.58 Å. The real crystal's pattern can be another.", "It is an altermagnet, of d-wave type. No translation or inversion takes one spin's atoms to the other's, but a twofold rotation does. So the two spins' bands are split, with a sign that changes across two surfaces through Γ. Of the orders that were searched, the best that isn't an altermagnet lies within 0.5 meV per Fe of it, which is too close to rank. That compares the best order of each sort on the structure and k-points of the search's rougher runs, and so leaves out what each gains by relaxing. The two oppose about the same shares of the near pairs of spins, so a list of orders by those shares may show them as one. An order that alternates from cell to cell is no altermagnet. For each of the 7 distinct ways to double the cell, the one that is most like this order was also run, with no atom moved from this order's own relaxed structure. The lowest of those, which alternates across the (100) planes, lies within 0.5 meV per Fe of it, which is too close to rank. The energy that is given for the best other order counts the lowest of the doubled cells too.", "The splittings leave out spin–orbit coupling, and are between each band and the same band of the other spin at its k-point. A mean splitting is over a mesh of 251 k-points that is skewed to keep off the planes where symmetry allows no splitting. The largest splitting found in the top 1 eV of the filled states is 0.012 eV, between −0.26 and −0.25 eV from the valence top, at a point near k = (0.25, 0.38, 0.1). Bands are paired in order of energy, which understates a splitting where they cross. Here k is in the reciprocal axes of the conventional cell."]}, "run_times": {"this_property": ["r²SCAN+U single point with band energies (44 atoms, 72 k-points, bands at 125 k-points, spin-polarised): 2.5 min on 16 vCPUs (AMD EPYC).", "r²SCAN+U single point, 8 runs (spin-polarised): from 28 s (44 atoms, 32 k-points) to 54 s (88 atoms, 16 k-points) on 16 vCPUs (AMD EPYC), summing to 6.1 min.", "Together these used 2.3 vCPU-hours."]}}